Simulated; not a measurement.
{"subject": "Diffusion of one Mn adatom at a B step (with a triangular microfacet) of Pd(111)", "series": ["Adatoms at a B step (with a triangular microfacet) of Pd(111), in which the adatom changes", "Mn adatoms at a B step (with a triangular microfacet) of metals' close-packed faces, in which the substrate's metal changes"], "substrate": "The cell has Pd₉₆ and one adatom, in 10.96 × 12.85 Å at 90°, and is 24.9 Å high. It was cut from the fcc crystal (a = 3.875 Å in PBEsol), with close-packed rows along x, and its lowest 48 atoms are held. The slab is the vicinal (3 3 2) face, whose straight steps have no kinks and lie only five or six rows apart. The clean slab was relaxed in each semilocal method, also from one random shake, which found nothing lower by over 0.02 eV. No other reconstruction was tried, whatever the real face does.", "method": {"PBEsol": "Plane-wave PAW in the DFT code, with a cutoff of 420 eV (the middle of a smooth one), 3 × 3 k-points centred on Γ, Gaussian smearing of 0.15 eV extrapolated to zero, and a dipole correction. Spin is collinear, with a free moment. Each site and saddle is converged to 0.03 eV/Å on DFT's own forces, and each saddle's DFT curvature along its path is negative or nearly zero, unless a doubt says otherwise. Forces had an SCF tolerance of 1e-6 eV an atom, which is looser than the default. Each energy had the default, and the program's search for lower electronic states. In a magnetic slab that search keeps the order of the slab's moments.", "r²SCAN+rVV10": "Converged in the same way at its own lattice constant (+0.4%), with a cutoff of 510 eV. Its points began at PBEsol's, and it had no search of its own for other sites or paths.", "RPBE": "Converged in the same way at its own lattice constant (+2.7%), with a cutoff of 420 eV. Its points began at PBEsol's, and it had no search of its own for other sites or paths.", "search": "The learned potential PET-OMat-S v1.0.0, corrected to this case's 26 PBEsol points, proposed the structures. From 19 unlike places it found 7 sites and traced 4 paths between sites, and 3 exchanges with one surface atom, of which DFT followed the lowest if it came within about 0.6 eV of the hops. Every energy here is DFT's, but which sites a saddle joins, and the stability of each point in other directions, rest on that corrected potential.", "left_out": "The energies have no zero-point or thermal part, and no spin–orbit coupling. The cell is neutral, and the surface has no defects but those named."}, "known_errors": ["Against 5 measured barriers along steps, r²SCAN+rVV10's median error is 35% (0.27 eV), and against 10 measured Ehrlich–Schwoebel barriers it is 0.15 eV (120% of their mean size), with 0.68 eV the worst. PBEsol's are 39% and 136%, and RPBE's 30% and 98%. Always guessing the median measured value would err by 18% and 0.05 eV (44%), so both miss our marks. It was noticed afterwards that one measured descent probably counts from a trap at the step's brink. Counted so, r²SCAN+rVV10's median error falls to 0.10 eV (85%), which still misses. Real steps have kinks, at which descent can be easier. On flat faces, mostly of metals, r²SCAN+rVV10's barriers have a median error of 26% against 87 measurements, which misses our mark of 20%.", "Against 26 measured adsorption energies of metal atoms, nearly all on metals, r²SCAN+rVV10's median error is 26% (0.53 eV; always guessing the measured median gives 15%), and it binds too strongly in 21. That misses our mark of 10%.", "A harder search from other starts, begun on another potential, was made for 7 random cases of this sort (1 slower one had not ended, and may do worse). It changed none of 27 barriers by over 0.03 eV, and 1 more had a value in only one of the searches. Rearranged structures are only met by chance, and it met one over 0.1 eV below the usual search's lowest in none of those cases.", "In 4 random cases at steps, one more layer with a finer k-mesh and more vacuum changed barriers by a mean of 0.02 eV (4% of their mean size) and at most 0.05 eV, and adsorption energies by a mean of 0.01 eV (1% or less of their mean size) and at most 0.01 eV. It changed one case's Ehrlich–Schwoebel barriers by more, from +0.09 to -0.06 eV by a hop, and from -0.07 to -0.16 by exchange. Wider terraces weren't tried. "], "meanings": "An adsorption energy is from the clean slab and the free atom, and is negative where the atom binds. The terrace's hop runs along the step, between the first and second rows behind the edge's own. A barrier for descending counts from the lowest site at the brink, or from the terrace's if the brink has none. An Ehrlich–Schwoebel barrier is the descent's saddle less that of the terrace's hop. In an exchange the adatom takes the place of an atom of the edge, and pushes it out to the step's foot. Exchange on the terrace and along the foot isn't covered, though on some (100) faces it is the terrace's easier move.", "doubts": ["Some of these results are doubtful; see the notes after them."], "energies_eV": {"barrier for hopping on the terrace": {"PBEsol": 0.108, "r²SCAN+rVV10": 0.123, "RPBE": 0.108}, "barrier for hopping along the step's foot": {"PBEsol": 0.327, "r²SCAN+rVV10": 0.301, "RPBE": 0.269}, "barrier for descending by a hop": {"PBEsol": 0.705, "r²SCAN+rVV10": 0.644, "RPBE": 0.58}, "Ehrlich–Schwoebel barrier, by a hop": {"PBEsol": 0.659, "r²SCAN+rVV10": 0.612, "RPBE": 0.527}, "barrier for descending by exchange": {"PBEsol": 0.231, "r²SCAN+rVV10": 0.231, "RPBE": 0.18}, "Ehrlich–Schwoebel barrier, by exchange": {"PBEsol": 0.185, "r²SCAN+rVV10": 0.198, "RPBE": 0.127}, "energy at the step's foot, from the terrace": {"PBEsol": -0.831, "r²SCAN+rVV10": -0.805, "RPBE": -0.68}, "adsorption energy at the step's foot": {"PBEsol": -4.806, "r²SCAN+rVV10": -4.527, "RPBE": -3.734}}, "agreement_between_methods": ["The barrier for hopping along the step's foot spans 0.058 eV among these 3 methods, or 19% of their mean size.", "The adsorption energy at the step's foot spans 1.072 eV among these 3 methods, or 25% of their mean size.", "Of descent by a hop and descent by exchange, descent by exchange is lower in PBEsol, r²SCAN+rVV10 and RPBE.", "They agree on the sign of each energy that more than one of them gives."], "rates_per_second": {"about": "At 25, 100, 250 and 400 °C, for crossing one copy of that saddle from the site that its barrier counts from, by transition-state theory with no tunnelling or recrossing. Every method takes PBEsol's prefactors, which treat the adatom alone, on a held slab, as a quantum harmonic oscillator. The prefactors haven't been checked against measurements, and an error of 0.1 eV in a barrier changes a rate 49-fold at 25 °C and 5.6-fold at 400 °C.", "hopping on the terrace": {"prefactor": "2.4e12, 2.4e12, 2.4e12, 2.4e12 (from vibrations of 3.1, 3.3 and 6.5 THz at the site, and 4.3 and 6.5 THz across the saddle)", "note": "The barrier is under 3 kT from 250 °C in PBEsol, r²SCAN+rVV10 and RPBE. The motion is then no longer by separate hops, and the rate is only a scale.", "PBEsol": "3.6e10, 8.3e10, 2.2e11, 3.7e11", "r²SCAN+rVV10": "2.0e10, 5.2e10, 1.6e11, 2.9e11", "RPBE": "3.6e10, 8.3e10, 2.2e11, 3.7e11", "fastest_over_slowest": "1.8, 1.6, 1.4, 1.3"}, "hopping along the step's foot": {"prefactor": "2.3e12, 2.3e12, 2.3e12, 2.3e12 (from vibrations of 2.9, 4.6 and 5.7 THz at the site, and 5.1 and 6.4 THz across the saddle)", "PBEsol": "6.8e6, 8.8e7, 1.6e9, 8.2e9", "r²SCAN+rVV10": "1.9e7, 2.0e8, 2.9e9, 1.3e10", "RPBE": "6.5e7, 5.4e8, 5.9e9, 2.2e10", "fastest_over_slowest": "9.6, 6.1, 3.6, 2.7"}, "descending by a hop": {"prefactor": "2.6e12, 2.6e12, 2.6e12, 2.6e12 (from vibrations of 3.0, 3.5 and 6.4 THz at the site, and 4.2 and 6.1 THz across the saddle)", "PBEsol": "3.1e0, 7.7e2, 4.1e5, 1.3e7", "r²SCAN+rVV10": "3.3e1, 5.1e3, 1.6e6, 3.9e7", "RPBE": "4.0e2, 3.8e4, 6.6e6, 1.2e8", "fastest_over_slowest": "1.3e2, 49, 16, 8.6"}, "descending by exchange": {"prefactor": "2.4e12, 2.4e12, 2.4e12, 2.4e12 (assumed to be that for hopping on the terrace, so these rates may be tenfold off or more)", "PBEsol": "3.0e8, 1.8e9, 1.4e10, 4.4e10", "r²SCAN+rVV10": "3.0e8, 1.8e9, 1.4e10, 4.4e10", "RPBE": "2.2e9, 8.8e9, 4.4e10, 1.1e11", "fastest_over_slowest": "7.3, 4.9, 3.1, 2.4"}}, "sites_and_saddles_in_PBEsol": {"terrace site": {"nearest_neighbours_A": "3 Pd at 2.45", "distance_beyond_the_edge's_row_A": -3.87, "height_over_the_edge's_row_A": 1.93, "most_displaced_atom_of_the_slab": "Pd, by 0.07 Å", "adatom's_Bader_charge_e": 0.72, "adatom's_Hirshfeld_moment_muB": 4.48, "cell's_moment_muB": 4.6, "change_in_the_work_function_eV": -0.5, "atoms_around_the_adatom_A": "Mn 0.00 0.00 0.00; Pd -1.42 -0.46 -1.94; Pd 1.42 -0.46 -1.94; Pd 0.00 1.91 -1.53; Pd 0.00 -2.74 -2.32; Pd -2.74 1.86 -1.53; Pd 2.74 1.86 -1.53; Pd 0.00 0.75 -4.00"}, "saddle on the terrace": {"energy_over_the_terrace_site_eV": 0.108, "nearest_neighbours_A": "1 Pd at 2.38, 1 Pd at 2.39, 1 Pd at 2.86", "distance_beyond_the_edge's_row_A": -3.43, "height_over_the_edge's_row_A": 1.93, "most_displaced_atom_of_the_slab": "Pd, by 0.13 Å", "adatom's_Bader_charge_e": 0.71, "adatom's_Hirshfeld_moment_muB": 4.5, "cell's_moment_muB": 3.55, "change_in_the_work_function_eV": -0.51, "adatom's_rough_share_of_the_motion_along_the_path": 0.95, "atoms_around_the_adatom_A": "Mn 0.00 0.00 0.00; Pd 0.77 1.52 -1.66; Pd -0.71 -0.95 -2.07; Pd -1.98 1.38 -1.52; Pd 2.05 -0.87 -1.91; Pd -0.66 3.74 -1.29; Pd -3.42 -0.89 -2.00; Pd 0.71 -3.20 -2.41; Pd 3.47 1.43 -1.62; Pd 0.71 0.31 -4.08"}, "site at the brink": {"energy_over_the_terrace_site_eV": 0.062, "nearest_neighbours_A": "2 Pd at 2.43, 1 Pd at 2.48", "distance_beyond_the_edge's_row_A": -1.56, "height_over_the_edge's_row_A": 1.89, "most_displaced_atom_of_the_slab": "Pd, by 0.09 Å", "adatom's_Bader_charge_e": 0.69, "adatom's_Hirshfeld_moment_muB": 4.48, "cell's_moment_muB": 3.39, "change_in_the_work_function_eV": -0.5, "atoms_around_the_adatom_A": "Mn 0.00 0.00 0.00; Pd -1.43 -0.45 -1.92; Pd 1.43 -0.45 -1.92; Pd 0.00 1.94 -1.54; Pd 0.00 -2.72 -2.27; Pd -2.74 1.88 -1.57; Pd 2.75 1.88 -1.57; Pd 0.00 0.83 -3.97"}, "saddle of the descent by a hop": {"energy_over_the_terrace_site_eV": 0.767, "nearest_neighbours_A": "2 Pd at 2.37", "distance_beyond_the_edge's_row_A": 0.98, "height_over_the_edge's_row_A": 1.64, "most_displaced_atom_of_the_slab": "Pd, by 0.10 Å", "adatom's_Bader_charge_e": 0.63, "adatom's_Hirshfeld_moment_muB": 4.66, "cell's_moment_muB": 4.32, "change_in_the_work_function_eV": -0.5, "adatom's_rough_share_of_the_motion_along_the_path": 0.96, "atoms_around_the_adatom_A": "Mn 0.00 0.00 0.00; Pd 1.45 -0.65 -1.76; Pd -1.46 -0.65 -1.75; Pd 0.00 -2.92 -2.09; Pd 0.00 0.68 -3.61; Pd 4.13 -0.66 -1.78; Pd -4.14 -0.66 -1.78; Pd 2.74 -2.97 -2.11; Pd -2.75 -2.97 -2.11"}, "saddle of the descent by exchange": {"energy_over_the_terrace_site_eV": 0.293, "nearest_neighbours_A": "1 Pd at 2.36, 2 Pd at 2.44", "distance_beyond_the_edge's_row_A": -0.96, "height_over_the_edge's_row_A": 1.49, "most_displaced_atom_of_the_slab": "Pd, by 0.83 Å", "adatom's_Bader_charge_e": 0.7, "adatom's_Hirshfeld_moment_muB": 4.3, "cell's_moment_muB": 1.74, "change_in_the_work_function_eV": -0.33, "adatom's_rough_share_of_the_motion_along_the_path": 0.33, "atoms_around_the_adatom_A": "Mn 0.00 0.00 0.00; Pd 0.00 2.03 -1.20; Pd -1.41 -1.13 -1.63; Pd 1.42 -1.13 -1.63; Pd -2.65 1.22 -1.26; Pd 2.66 1.22 -1.26; Pd 0.00 0.23 -3.53; Pd 0.00 -3.40 -2.02"}, "site at the step's foot": {"energy_over_the_terrace_site_eV": -0.831, "nearest_neighbours_A": "1 Pd at 2.47, 2 Pd at 2.57, 1 Pd at 2.61, 1 Pd at 2.62", "distance_beyond_the_edge's_row_A": 2.31, "height_over_the_edge's_row_A": -0.15, "most_displaced_atom_of_the_slab": "Pd, by 0.14 Å", "adatom's_Bader_charge_e": 0.75, "adatom's_Hirshfeld_moment_muB": 4.29, "cell's_moment_muB": 2.39, "change_in_the_work_function_eV": -0.17, "atoms_around_the_adatom_A": "Mn 0.00 0.00 0.00; Pd 0.00 -0.99 -2.26; Pd 1.37 1.36 -1.69; Pd -1.38 1.36 -1.69; Pd 1.36 -2.22 -0.21; Pd -1.37 -2.22 -0.21; Pd 2.74 -0.93 -2.13; Pd -2.75 -0.93 -2.13; Pd 0.00 3.67 -1.34"}, "saddle along the step's foot": {"energy_over_the_terrace_site_eV": -0.504, "nearest_neighbours_A": "1 Pd at 2.38, 1 Pd at 2.40, 2 Pd at 2.64", "distance_beyond_the_edge's_row_A": 2.24, "height_over_the_edge's_row_A": -0.15, "most_displaced_atom_of_the_slab": "Pd, by 0.20 Å", "adatom's_Bader_charge_e": 0.76, "adatom's_Hirshfeld_moment_muB": 4.37, "cell's_moment_muB": 4.79, "change_in_the_work_function_eV": -0.2, "adatom's_rough_share_of_the_motion_along_the_path": 0.91, "atoms_around_the_adatom_A": "Mn 0.00 0.00 0.00; Pd 0.00 1.54 -1.82; Pd 0.00 -2.40 -0.13; Pd -1.36 -0.88 -2.08; Pd 1.37 -0.89 -2.08; Pd -2.73 1.42 -1.71; Pd 2.73 1.42 -1.71; Pd -2.73 -2.24 -0.20; Pd 2.73 -2.24 -0.20"}}, "clean_surface": {"work_function_eV": {"PBEsol": 5.19, "r²SCAN+rVV10": 5.08, "RPBE": 4.87}, "largest_Hirshfeld_moment_of_an_atom_muB": {"PBEsol": 0.0, "r²SCAN+rVV10": 0.47, "RPBE": 0.37}}, "free_atom": {"moment_muB": {"PBEsol": 5.0, "r²SCAN+rVV10": 5.0, "RPBE": 5.0}}, "notes_on_the_results": {"doubts": ["For the clean slab, the program warned in PBEsol that it couldn't rule out a lower magnetic state.", "The clean slab is magnetic in r²SCAN+rVV10 (up to 0.47 μB on an atom) and RPBE (up to 0.37 μB on an atom), but not in PBEsol. That magnetism may be an error of the functional, which its values then carry."]}, "run_times": ["r²SCAN+rVV10 relaxation of a bulk metal in the DFT code (1 atoms): 9 s on 8 vCPUs (AMD EPYC).", "r²SCAN+rVV10 relaxation of a clean slab (96 atoms): 2,330 s on 16 vCPUs (Intel Xeon).", "PBEsol relaxation of a bulk metal in the DFT code (1 atoms): 7 s on 8 vCPUs (AMD EPYC).", "PBEsol relaxation of a clean slab, 2 runs (96 atoms): 336 to 835 s each on 16 vCPUs (AMD EPYC, AMD EPYC 9755).", "search for sites and paths on the learned potential PET-OMat-S v1.0.0 (97 atoms): 152 s on 8 vCPUs (Intel Xeon).", "PBEsol single points that steer the search in the DFT code, 8 runs (97 atoms): 15 to 24 s each on one H100.", "search for sites and paths on the learned potential PET-OMat-S v1.0.0, corrected to the DFT points so far, 2 runs (97 atoms): 172 to 194 s each on 8 vCPUs (AMD EPYC, Intel Xeon).", "PBEsol points that settle a minimum, and its search for lower states, in the DFT code, 3 runs (97 atoms): 35 to 46 s each on one H100.", "PBEsol points that settle a saddle, and its search for lower states, in the DFT code, 4 runs (97 atoms): 47 to 69 s each on one H100.", "PBEsol single point of a clean slab, with the search for lower states, in the DFT code (96 atoms): 1,041 s on 16 vCPUs (AMD EPYC).", "PBEsol states of a free atom in the DFT code (1 atoms): 10 s on 8 vCPUs (AMD EPYC).", "PBEsol single points for the adatom's vibrations in the DFT code, 6 runs (97 atoms): 38 to 49 s each on one H100.", "r²SCAN+rVV10 single point of a clean slab, with the search for lower states, in the DFT code (96 atoms): 2,146 s on 16 vCPUs (AMD EPYC 9755).", "r²SCAN+rVV10 states of a free atom in the DFT code (1 atoms): 39 s on 8 vCPUs (AMD EPYC).", "r²SCAN+rVV10 points that settle a minimum, and its search for lower states, in the DFT code, 3 runs (97 atoms): 54 to 61 s each on one H100.", "r²SCAN+rVV10 points that settle a saddle, and its search for lower states, in the DFT code, 4 runs (97 atoms): 70 to 81 s each on one H100.", "RPBE relaxation of a bulk metal in the DFT code (1 atoms): 12 s on 8 vCPUs (AMD EPYC).", "RPBE relaxation of a clean slab, 2 runs (96 atoms): 258 to 980 s each on 16 vCPUs (AMD EPYC 9755).", "RPBE single point of a clean slab, with the search for lower states, in the DFT code (96 atoms): 571 s on 16 vCPUs (AMD EPYC).", "RPBE states of a free atom in the DFT code (1 atoms): 13 s on 8 vCPUs (AMD EPYC).", "RPBE points that settle a minimum, and its search for lower states, in the DFT code, 3 runs (97 atoms): 40 to 44 s each on one H100.", "RPBE points that settle a saddle, and its search for lower states, in the DFT code, 4 runs (97 atoms): 43 to 56 s each on one H100."]}